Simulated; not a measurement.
{"formula": "AgSbBr4", "space_group": "C2/c", "property": "orbital make-up of the electronic states", "method": {"name": "r²SCAN+rVV10, with Löwdin's projections of the states", "program": "our DFT code", "known_error": "In our tests on 61 crystals, our DFT code and VASP agreed within 0.05 eV on a centre and 1 point on a share nine times in ten, but another choice of orbitals often changes a share by 10 to 60% of itself, and typically moves a centre by 0.1 eV, or by 0.3 for an early metal's d and 0.7 for a metal's p."}, "notes": ["Our DFT code projects the states on free atoms' orbitals, made orthogonal by Löwdin's method, and our own script averages over energy, so counts and shares are approximate.", "A shell's centre is the mean energy of the middle 80% of its filled states, over all its element's atoms, and its marks are the means around their 10% and 90% points. Its count includes its share of the bonds, so a formally empty shell has one too.", "Energies are from the valence-band top, and states are counted down to −12 eV, or −17 for Sb 5s, Sb 5p and Br 4p. A shell may have gaps between its marks, so its centre is a mean and needn't be a level. Weight in a distant band can pull a mark far out, and the centre too.", "The shares of the highest filled and the lowest empty state are means over any states that are degenerate with them. Those within 0.3 eV can differ, since a flatter band nearby can outweigh that state.", "The rest of the states lies in shells that aren't named, such as most elements' outer s, or in no orbital, as between the atoms. Most metals' empty p shells aren't projected on, so their neighbours' counts and shares take in part of that weight.", "These states are calculated without spin–orbit coupling, which would split Br 4p and Sb 5p.", "The remaining notes are on the crystal's structure and ground state.", "r²SCAN+rVV10 puts Cu's and Ag's filled d levels too high, so such a compound's gap is typically 1 to 2 eV too narrow, and can close.", "With spin–orbit coupling a gap in r²SCAN+rVV10 is usually too narrow, so it needn't be nearer the real one than the gap without."], "values": {"filled_shells": {"Ag 4d": {"electrons_per_atom": 9.9, "centre_eV": -2.5, "lower_mark_eV": -3.7, "upper_mark_eV": -1.0}, "Sb 5s": {"electrons_per_atom": 1.9, "centre_eV": -8.05, "lower_mark_eV": -12.1, "upper_mark_eV": -0.9}, "Sb 5p": {"electrons_per_atom": 2.2, "centre_eV": null, "lower_mark_eV": null, "upper_mark_eV": -2.1}, "Br 4p": {"electrons_per_atom": 5.4, "centre_eV": -2.62, "lower_mark_eV": -4.5, "upper_mark_eV": -0.9}}, "shares_within_0.3_eV_of_the_valence_band_top_percent": {"Br 4p": 67, "Ag 4d": 20, "Sb 5s": 11, "Sb 5p": 2, "the rest": 1}, "shares_within_0.3_eV_of_the_conduction_band_bottom_percent": {"Sb 5p": 54, "Br 4p": 26, "Ag 4d": 1, "the rest": 19}, "shares_of_the_highest_filled_state_percent": {"Br 4p": 69, "Ag 4d": 18, "Sb 5s": 12, "Sb 5p": 1, "the rest": 1}, "shares_of_the_lowest_empty_state_percent": {"Sb 5p": 48, "Br 4p": 24, "Ag 4d": 3, "the rest": 25}}, "structure": {"cell": {"a": 8.068, "b": 15.733, "c": 6.992, "beta": 125.28}, "sites": [["Ag", "4e", 0, 0.1716, 0.25], ["Sb", "4e", 0, 0.6687, 0.25], ["Br", "8f", 0.231, 0.3143, 0.2455], ["Br", "8f", 0.2473, 0.4432, 0.7701]], "relaxed_in": "r²SCAN+rVV10", "starting_structure": "a calculated one from the Alexandria database"}, "ground_state": {"method": "r²SCAN+rVV10", "program": "our DFT code", "energy_above_hull_meV_per_atom": 15, "magnetic_order": "none"}, "notes_on_the_results": {"notes": ["Part of Sb 5p lies far down, among the s bands, which pull its lower mark down to −12.9 eV, and can pull its centre too, which comes out at −4.79 eV, so neither is given as a value."]}, "run_times": {"this_property": ["Our DFT code, r²SCAN+rVV10 single point with density of states (12 atoms, 4×4×4 k-mesh, 9×9×9 k-mesh for the density of states): 22 s on 16 vCPUs (AMD EPYC)."]}}